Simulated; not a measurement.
{"formula": "La2VN3", "space_group": "C2/c", "property": "electric field gradients and quadrupole couplings", "method": {"name": "r²SCAN", "program": "dft", "known_error": "In our tests on 74 crystals, 83 quadrupole couplings of various elements lay typically 10% from the measured ones, and within 25% four times in five, though small ones can be far off."}, "notes": ["The gradients are for atoms at rest. Vzz is the tensor's principal value of largest size. A coupling is the size of eQVzz/h, for the isotope's tabulated quadrupole moment Q (Stone, IAEA, INDC(NDS)-0833, 2021). A site's number counts its element's sites in the structure's order."], "caution": "Some of these results are doubtful; see the notes after them.", "structure": {"cell": {"a": 5.434, "b": 11.089, "c": 12.153, "beta": 93.89}, "sites": [["La", "8f", 0.2246, 0.1992, 0.3504], ["La", "8f", 0.2363, 0.1101, 0.9257], ["V", "8f", 0.2116, 0.4997, 0.3266], ["N", "4e", 0, 0.3742, 0.25], ["N", "4e", 0, 0.9979, 0.25], ["N", "8f", 0.1989, 0.3361, 0.8702], ["N", "8f", 0.2421, 0.09, 0.5463]], "relaxed_in": "r²SCAN", "starting_structure": "a calculated one from the Alexandria database"}, "values": {"sites": {"La1": {"Vzz_1e21_V_per_m2": 7.73, "asymmetry": 0.99, "isotope": "139La", "quadrupole_coupling_size_MHz": 38.5, "highest_NQR_line_MHz": 7.39}, "La2": {"Vzz_1e21_V_per_m2": -12.7, "asymmetry": 0.25, "isotope": "139La", "quadrupole_coupling_size_MHz": 63.1, "highest_NQR_line_MHz": 13.4}, "V": {"Vzz_1e21_V_per_m2": -4.17, "asymmetry": 0.58, "Vzz_axis": "along b", "isotope": "51V", "quadrupole_coupling_size_MHz": 5.24, "highest_NQR_line_MHz": 1.08}, "N1": {"Vzz_1e21_V_per_m2": -1.18, "asymmetry": 0.65, "isotope": "14N", "quadrupole_coupling_size_MHz": 0.581, "highest_NQR_line_MHz": 0.531}, "N2": {"Vzz_1e21_V_per_m2": -1.97, "asymmetry": 0.21, "isotope": "14N", "quadrupole_coupling_size_MHz": 0.973, "highest_NQR_line_MHz": 0.78}, "N3": {"Vzz_1e21_V_per_m2": -1.82, "asymmetry": 0.8, "isotope": "14N", "quadrupole_coupling_size_MHz": 0.9, "highest_NQR_line_MHz": 0.856}, "N4": {"Vzz_1e21_V_per_m2": -1.54, "asymmetry": 0.86, "isotope": "14N", "quadrupole_coupling_size_MHz": 0.762, "highest_NQR_line_MHz": 0.736}}}, "ground_state": {"method": "r²SCAN", "program": "dft", "energy_above_hull_meV_per_atom": 0, "magnetic_order": "none"}, "notes_on_the_results": {"notes": ["By Löwdin's projections, V's d orbitals hold 3.61 electrons, and dxy + dx²−y² − (dxz + dyz)/2 − dz² is +0.04, with z along the axis of Vzz. These counts move charge from anions to cations, so they compare only between sites with like neighbours, and to about 0.03 electron. A positive imbalance makes Vzz more positive, but uneven p orbitals, which aren't counted, often outweigh it.", "At La1, La2, N1, N2, N3 and N4, a coarser mesh of k-points may change the gradient by up to a quarter, or by 0.04 × 10²¹ V/m² where it is small.", "Where the asymmetry is near 1, Vzz's sign and axis say little.", "The remaining notes are on the crystal's structure and ground state.", "The crystal's relaxation began in space group Cmce with 24 atoms in the primitive cell, and didn't keep that symmetry.", "Learned potentials relaxed some other structures of this formula and put them higher, and DFT didn't calculate them, so one may still be lower."]}, "run_times": {"this_property": ["r²SCAN single point with electric field gradients, 2 runs (24 atoms): 2.9 min (240 k-points) and 3.9 min (576 k-points) on 4 vCPUs (Intel Xeon).", "r²SCAN single point (24 atoms, 240 k-points): 5.0 min on 4 vCPUs (Intel Xeon).", "Together these used 47 vCPU-minutes."]}}